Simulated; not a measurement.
{"formula": "Rb6PtSn", "space_group": "Amm2", "property": "relaxed structure and formation energy", "method": {"name": "r²SCAN", "program": "our DFT code", "known_error": "On alloys and other crystals with few anions or none in our tests, it missed measured formation enthalpies by 0.05 eV per atom and volumes by 1.5% on average. Its competing phases and elements may have used any of our builds. Put on one zero, their energies agreed within 0.13 meV per atom in nine of ten, but about one magnetic run in fifty ended in another state."}, "notes": ["The values with spin–orbit coupling rest on a further run, with no atom moved and the spins started along c. All the others leave it out. In our tests on six compounds, our DFT code and VASP differed by 0.01 eV per atom on average in the coupling's effect on the formation energy.", "The hull is built from a list of measured and predicted phases of these elements, in the same method. Most of those were relaxed by a learned potential and then loosely by DFT, which in a few left the potential's cell as it was.", "In our tests the cohesive energies of 22 transition metals missed by 0.4 eV per atom on average, and a compound carries its elements' errors in proportion.", "The states at the Fermi level are averaged over about 0.1 eV.", "A label such as Rb1 counts that element's sites, in the structure's order.", "The formation energy is relative to bcc Rb, fcc Pt and grey Sn.", "Our list of phases has no other structure of this formula, so none was compared.", "r²SCAN puts grey tin, the reference for Sn, about 0.1 eV per atom too far below white tin, the metal (against the real difference in Mehl et al., arXiv:2010.07168). So a metal's formation energy can be about 0.1 eV too high for each Sn atom, as our fit to measured intermetallics also finds, with a wide scatter. That changes its energy above the hull only where elemental Sn is a competing phase."], "caution": "Some of these results are doubtful; see the notes after them.", "values": {"formation_energy_eV_per_atom": -0.135, "energy_above_hull_meV_per_atom": 47, "cohesive_energy_eV_per_atom": 1.81, "band_gap_eV": 0.0, "states_at_fermi_level_per_eV_per_atom": 0.58, "unenhanced_sommerfeld_coefficient_mJ_per_K2_per_mol_of_atoms": 1.38, "density_g_per_cm3": 2.56, "volume_Å3_per_atom": 67.13, "magnetic_order": "ferromagnetic", "kind_of_order_is_decided_in_this_method": false, "net_moment_μB_per_formula_unit": 0.48, "formation_energy_with_spin_orbit_eV_per_atom": -0.12, "band_gap_with_spin_orbit_eV": 0.0, "dimensions_of_bonding": 3, "is_polar": true, "nearest_neighbours_Å": {"Pt–Sn": 2.59, "Rb–Pt": 3.38, "Rb–Sn": 3.78, "Rb–Rb": 3.99}, "neighbours": {"Rb1": "2 Sn at 3.89 Å, 6 Rb (2 at 4.08, 2 at 4.67 and 2 at 5.02 Å) and 1 Pt at 4.24 Å", "Rb2": "10 Rb at 4.67 to 5.28 Å", "Rb3": "1 Pt at 3.38 Å, 2 Sn at 3.85 Å and 7 Rb at 4.08 to 4.95 Å", "Rb4": "2 Pt at 3.71 Å, 1 Sn at 3.78 Å and 8 Rb (5 at 3.99 to 4.67 and 3 at 5.28 to 5.37 Å)", "Pt": "2 Sn at 2.59 Å (129° apart) and 6 Rb (2 at 3.38 and 4 at 3.71 Å)", "Sn": "2 Pt at 2.59 Å (129° apart) and 8 Rb (2 at 3.78, 4 at 3.85 and 2 at 3.89 Å)"}, "lowest_mixture_of_other_formulas": [{"formula": "Rb", "share_of_atoms": 0.625}, {"formula": "RbPtSn", "space_group": "Pnma", "share_of_atoms": 0.375, "formation_energy_eV_per_atom": -0.486, "structure_is_from": "Alexandria"}], "energy_above_that_mixture_meV_per_atom": 47}, "structure": {"cell": {"a": 4.673, "b": 14.685, "c": 15.653}, "sites": [["Rb", "2a", 0, 0, 0], ["Rb", "2b", 0.5, 0, 0.2836], ["Rb", "4d", 0, 0.2065, 0.8252], ["Rb", "4e", 0.5, 0.1357, 0.5959], ["Pt", "2a", 0, 0, 0.7294], ["Sn", "2b", 0.5, 0, 0.8014]], "relaxed_in": "r²SCAN", "before_relaxation": {"source": "a calculated one from the Alexandria database", "space_group": "Amm2", "cell": {"a": 4.685, "b": 14.391, "c": 15.35}, "sites": [["Rb", "2a", 0, 0, 0], ["Rb", "2b", 0.5, 0, 0.2782], ["Rb", "4d", 0, 0.2125, 0.8165], ["Rb", "4e", 0.5, 0.1416, 0.5824], ["Pt", "2a", 0, 0, 0.7167], ["Sn", "2b", 0.5, 0, 0.7934]]}}, "notes_on_the_results": {"notes": ["DFT reaches this structure both by itself and after a learned potential has taken the relaxation's first steps. No distortion of lower symmetry was looked for, except any that an order of spins or orbitals brings, so the crystal may be unstable against one.", "The magnetic order is undecided, since no order with opposed spins was tried. DFT often gives a metal weak moments that the real one lacks, so this one's may not be real.", "Its states at the Fermi level have no value with spin–orbit coupling, since the ground state and the further runs with it and without it don't all have the same net moment, which may or may not be the coupling's doing."]}, "run_times": {"relaxation_and_ground_state": ["The learned potential PET-MAD, first guess at the structure, which DFT may not use (8 atoms): 12 s on 4 vCPUs (AMD EPYC).", "Our DFT code, r²SCAN single point, 5 runs (8 atoms): from 19 s (64 k-points, light settings) to 2.0 min (24 k-points, spin-polarised) on 4 vCPUs (Intel Xeon), summing to 6.0 min.", "Our DFT code, r²SCAN relaxation, 4 runs (8 atoms): from 14 s (40 k-points, spin-polarised, 4 steps) to 3.0 min (192 k-points, spin-polarised, 6 steps) on 16 vCPUs, summing to 5.2 min.", "Our DFT code, r²SCAN single point with band energies (8 atoms, 192 k-points, bands at 85 k-points, spin-polarised): 93 s on 16 vCPUs (Intel Xeon).", "Our DFT code, r²SCAN single point with density of states (8 atoms, 32 k-points, 256-point k-mesh for the density of states, spin-polarised): 33 s on 16 vCPUs (Intel Xeon).", "Our DFT code, r²SCAN+SOC single point with density of states (8 atoms, 32 k-points, 256-point k-mesh for the density of states): 57 s on 16 vCPUs (AMD EPYC).", "Together these used 2.6 vCPU-hours."]}}